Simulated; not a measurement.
{"formula": "Bi2Ga4O9", "space_group": "Pbam", "property": "the elastic constants, and the bulk, shear and Young's moduli, in a hybrid", "method": {"name": "small strains in a hybrid, starting from the crystal as relaxed in r²SCANh", "program": "dft", "run_in": "r²SCANh", "as_run": ["The DFT code strained the relaxed crystal in r²SCANh. Its stresses are corrected for a coarse k-mesh by runs of r²SCAN."], "in_general": "The crystal is strained slightly along each independent direction, in the hybrid that relaxed it and its own magnetic order. Each cell's atoms are relaxed on a coarse k-mesh, and r²SCAN's change of stress on a fine one corrects for that, except in a magnetic or correlated insulator, or where a strain nearly closes r²SCAN's gap. The moduli are Hill's means at 0 K. The DFT code relaxes the crystal and each strained cell's atoms, and gives the stresses. Our own scripts combine them and fit the constants."}, "notes": ["The DFT code strained the relaxed crystal in r²SCANh. Its stresses are corrected for a coarse k-mesh by runs of r²SCAN."], "values": {"bulk_modulus_in_GPa": 108, "shear_modulus_in_GPa": 60, "Young's_modulus_in_GPa": 151}, "structure": {"cell": {"a": 7.955, "b": 8.285, "c": 5.886}, "sites": [["Bi", "4g", 0.1757, 0.3296, 0], ["Ga", "4e", 0, 0, 0.2583], ["Ga", "4h", 0.1494, 0.6629, 0.5], ["O", "2d", 0, 0.5, 0.5], ["O", "4g", 0.1467, 0.0691, 0], ["O", "4h", 0.1322, 0.0924, 0.5], ["O", "8i", 0.1308, 0.7932, 0.2436]], "relaxed_in": "r²SCANh", "starting_structure": "a measured one from the Crystallography Open Database"}, "notes_on_the_results": {"notes": ["Elastic constants in GPa (atoms relaxed under strains of about 1%, x along a and y in the plane of a and b): C₁₁ = 151, C₁₂ = 79.7, C₁₃ = 62.4, C₂₂ = 169, C₂₃ = 72.4, C₃₃ = 230, C₄₄ = 70.9, C₅₅ = 47.2, C₆₆ = 80.3.", "A polycrystal, by Hill's mean: bulk modulus 108 GPa, shear modulus 59.7 GPa, Young's modulus 151 GPa, Poisson's ratio 0.27.", "Held at the hybrid's lattice and not its own, and with its atoms relaxed, r²SCAN gives a bulk modulus of 108 GPa and a shear modulus of 57.9 GPa."]}, "run_times": {"this_calculation": ["r²SCAN relaxation in a fixed cell for the elastic constants, 7 runs (30 atoms, 48 k-points): from 15 s to 77 s (both of those: 5 steps) on 16 vCPUs, summing to 4.4 min.", "r²SCANh relaxation in a fixed cell for the elastic constants, 6 runs (30 atoms, 12 k-points): from 18 s (3 steps) to 33 s (4 steps) on 16 vCPUs, summing to 2.7 min.", "r²SCAN single point for the elastic constants, 6 runs (30 atoms, 12 k-points): 9 to 10 s each on 4 vCPUs (AMD EPYC), summing to 57 s.", "r²SCAN single point for the elastic constants, 6 runs (30 atoms, 48 k-points): 6 to 10 s each on 16 vCPUs, summing to 46 s.", "Together these used 2.2 vCPU-hours."]}}